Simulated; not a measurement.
{"formula": "C24H27NO6", "space_group": "P1", "property": "effective masses", "method": {"name": "r²SCAN+rVV10 without spin–orbit coupling or phonons, as the bare bands' conductivity masses, averaged over each edge's carriers at 300 K", "program": "The DFT code and BoltzTraP2 26.3.1"}, "notes": ["A carrier's mass is the harmonic mean over directions.", "The distance to the next band is the least at one k-point, among the states within 0.1 eV of the edge.", "Values are capped at 50 mₑ. A heavier mass is only rough, and the interpolation's noise can make it far too light.", "Coordinates of k are in the reciprocal axes of the conventional cell.", "The remaining notes are on the crystal's structure and ground state.", "In a crystal of molecules, the gap in r²SCAN+rVV10 was typically 35 to 45% narrower than by G₀W₀ in our tests."], "structure": {"cell": {"a": 4.859, "b": 10.035, "c": 10.587, "alpha": 92.76, "beta": 94.17, "gamma": 96.38}, "sites": [["C", "1a", 0, 0, 0], ["C", "1a", -0.0019, 0.4306, 0.3898], ["C", "1a", 0.0057, 0.2125, 0.479], ["C", "1a", 0.0122, 0.9363, 0.1133], ["C", "1a", 0.015, 0.914, 0.5452], ["C", "1a", 0.0358, 0.4021, 0.2637], ["C", "1a", 0.0457, 0.9803, 0.4201], ["C", "1a", 0.1352, 0.4123, 0.6272], ["C", "1a", 0.1446, 0.356, 0.4913], ["C", "1a", 0.209, 0.1013, 0.9779], ["C", "1a", 0.2235, 0.9061, 0.3321], ["C", "1a", 0.2301, 0.9703, 0.2065], ["C", "1a", 0.3164, 0.7533, 0.907], ["C", "1a", 0.428, 0.1371, 0.0699], ["C", "1a", 0.4368, 0.0722, 0.1827], ["C", "1a", 0.5588, 0.6194, 0.101], ["C", "1a", 0.5969, 0.5887, 0.9758], ["C", "1a", 0.6712, 0.5857, 0.3273], ["C", "1a", 0.705, 0.5573, 0.1979], ["C", "1a", 0.7171, 0.7723, 0.6579], ["C", "1a", 0.7784, 0.4935, 0.9433], ["C", "1a", 0.8132, 0.5237, 0.4204], ["C", "1a", 0.8924, 0.4633, 0.166], ["C", "1a", 0.9243, 0.4338, 0.0358], ["H", "1a", 0.021, 0.1479, 0.8215], ["H", "1a", 0.0667, 0.363, 0.0098], ["H", "1a", 0.1306, 0.8013, 0.3192], ["H", "1a", 0.1781, 0.3308, 0.2379], ["H", "1a", 0.1316, 0.7166, 0.9534], ["H", "1a", 0.2178, 0.5183, 0.6375], ["H", "1a", 0.2587, 0.3582, 0.6934], ["H", "1a", 0.257, 0.7964, 0.8181], ["H", "1a", 0.3716, 0.143, 0.4423], ["H", "1a", 0.3613, 0.3552, 0.4697], ["H", "1a", 0.4308, 0.9069, 0.3797], ["H", "1a", 0.4165, 0.6897, 0.1277], ["H", "1a", 0.4415, 0.8304, 0.9697], ["H", "1a", 0.5141, 0.7152, 0.6392], ["H", "1a", 0.5287, 0.1354, 0.7843], ["H", "1a", 0.589, 0.2162, 0.0523], ["H", "1a", 0.5295, 0.657, 0.3528], ["H", "1a", 0.6084, 0.103, 0.2534], ["H", "1a", 0.6857, 0.1344, 0.6607], ["H", "1a", 0.7122, 0.8498, 0.7329], ["H", "1a", 0.7807, 0.5465, 0.5188], ["H", "1a", 0.8019, 0.4712, 0.8438], ["H", "1a", 0.8297, 0.9726, 0.9283], ["H", "1a", 0.8386, 0.979, 0.3727], ["H", "1a", 0.8483, 0.8576, 0.1296], ["H", "1a", 0.8742, 0.7067, 0.6836], ["H", "1a", 0.9223, 0.4018, 0.655], ["O", "1a", 0.1849, 0.9306, 0.6354], ["O", "1a", 0.2074, 0.167, 0.8686], ["O", "1a", 0.4736, 0.6458, 0.8763], ["O", "1a", 0.7059, 0.1218, 0.7511], ["O", "1a", 0.7566, 0.184, 0.498], ["O", "1a", 0.7748, 0.8349, 0.5417], ["N", "1a", 0.1628, 0.1187, 0.443]], "relaxed_in": "r²SCAN+rVV10", "starting_structure": "a measured one from the Crystallography Open Database"}, "values": {"electron_mass_mₑ": 5.3, "electron_masses_by_direction_mₑ": {"along a": 1.8, "at 14° from b": "over 50", "at 12° from the normal to the ab plane": "over 50"}, "electron_density_of_states_mass_mₑ": 7.5, "effective_density_of_conduction_states_at_300_K_per_cm3": 5.2e+20, "conduction_bottom_at": "zone-boundary point k = (−0.5, 0.5, 0.5)", "distance_to_the_next_conduction_band_eV": 0.66, "hole_mass_mₑ": 4.0, "hole_masses_by_direction_mₑ": {"along a": 1.4, "at 4° from c": "over 50", "normal to the ac plane": "over 50"}, "hole_density_of_states_mass_mₑ": 5.8, "effective_density_of_valence_states_at_300_K_per_cm3": 3.5e+20, "valence_top_at": "zone-boundary point k = (0.5, 0, 0)", "distance_to_the_next_valence_band_eV": 0.5}, "ground_state": {"method": "r²SCAN+rVV10", "program": "dft", "energy_above_hull_meV_per_atom": 159, "magnetic_order": "none"}, "notes_on_the_results": {"notes": ["The conduction band comes within 0.02 eV of its bottom at the zone-boundary point k = (0.5, 0, 0) too.", "Electrons, whose edge lies at the zone-boundary point k = (−0.5, 0.5, 0.5): 1.77 mₑ along a, 1100 at 14° from b and 1300 at 12° from the normal to the ab plane, with a harmonic mean of 5.31. Their band comes within 0.02 eV of that edge at the zone-boundary point k = (0.5, 0, 0), where the gap counts as direct. Their density-of-states mass, with all bands and valleys, is 7.50 mₑ. At the edge's own wavevector, the next band lies 0.84 eV higher. Among the states within 0.1 eV of the edge, that vertical distance falls to about 0.66 eV.", "Holes, whose edge lies at the zone-boundary point k = (0.5, 0, 0): 1.37 mₑ along a, 73 at 4° from c and 350 normal to the ac plane, with a harmonic mean of 4.01. Their density-of-states mass, with all bands and valleys, is 5.77 mₑ. At the edge's own wavevector, the next band lies 0.65 eV lower. Among the states within 0.1 eV of the edge, that vertical distance falls to about 0.50 eV."], "on_the_method": {"known_error": "We have no test on crystals of molecules or on bands as narrow as its electrons' and holes', whose masses depend strongly on the functional, and whose real carriers often hop as small polarons."}}, "run_times": {"this_property": ["r²SCAN+rVV10 single point with band energies, 5 runs (58 atoms, 20 k-points): from 12 s (bands at 7 k-points) to 2.4 min (bands at 320 k-points) on 16 vCPUs (Intel Xeon), summing to 6.1 min.", "BoltzTraP2, band interpolation and Boltzmann transport (58 atoms, 4 bands, 182 irreducible k-points): 3 s on 4 vCPUs (AMD EPYC).", "Together these used 98 vCPU-minutes."]}}